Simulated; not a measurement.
{"formula": "K3CaHAs2O8", "space_group": "C2/m", "property": "refractive index and optical absorption", "method": {"name": "r²SCAN by independent particles, moved to HSE06's gap, without excitons, local fields, phonons or spin–orbit coupling", "program": "dft", "known_error": "In our tests on 54 crystals with direct gaps over 1.2 eV, it missed the refractive index measured below the gap by 3% on average, while Abbe numbers were about a quarter too high, and absorption near the edge was often only half the measured."}, "notes": ["The remaining notes are on the crystal's structure and ground state.", "The gap in r²SCAN is typically 20 to 30% too narrow, by our tests."], "structure": {"cell": {"a": 10.191, "b": 5.899, "c": 7.564, "beta": 94.18}, "sites": [["K", "2a", 0, 0, 0], ["K", "4i", 0.335, 0, 0.3178], ["Ca", "2c", 0, 0, 0.5], ["H", "2b", 0, 0.5, 0], ["As", "4i", 0.3342, 0, 0.7558], ["O", "4i", 0.1695, 0, 0.7281], ["O", "4i", 0.3813, 0, 0.9781], ["O", "8j", 0.1025, 0.2668, 0.3347]], "relaxed_in": "r²SCAN", "starting_structure": "a calculated one from the Open Quantum Materials Database"}, "values": {"refractive_index_at_long_wavelengths": 1.62, "electronic_permittivity": 2.62, "refractive_index_at_589_nm": 1.63, "refractive_index_at_589_nm_by_polarisation": {"along c": 1.62, "along b": 1.63, "perpendicular to the bc plane": 1.65}, "birefringence_at_long_wavelengths": 0.031, "birefringence_at_589_nm": 0.032, "abbe_number": 59, "onset_of_direct_absorption_at_1_per_μm_eV": 6.68, "onset_above_band_gap_eV": 0.72, "onset_of_direct_absorption_at_10_per_μm_eV": 7.14, "direct_absorption_at_589_nm_per_μm": 0, "efficiency_of_an_ideal_solar_cell_0.5_μm_thick_by_direct_absorption_percent": 0.0}, "ground_state": {"method": "r²SCAN", "program": "dft", "energy_above_hull_meV_per_atom": 0, "magnetic_order": "none"}, "notes_on_the_results": {"notes": ["Every transition is moved up by 1.14 eV, which makes the least direct gap 5.97 eV, as in HSE06. That is also its band gap.", "The transition across r²SCAN's least direct gap, at Γ, is forbidden or nearly so: its Kane energy 2|p|²/m is under 0.01 eV. The first transition at that point whose mean Kane energy is 1 eV or more lies 0.71 eV higher.", "Direct absorption that is under 1 per μm, but can still matter in a thick piece, begins at the least direct gap of 5.97 eV.", "Some polarisation reaches 1 per μm at 6.60 eV, and at 6.88 eV all of them do, a spread of 0.28 eV. The first polarisation lies along b and the last at 25° from c, 90° apart.", "Up to 13 eV, the mean ε₂, smoothed by 0.1 eV, has peaks of 2.5 at 9.3 eV, 2.8 at 10.5 eV and 2.7 at 11.6 eV.", "The onsets share the error of HSE06's gap. In our tests on crystals other than halides to which it gave 4 to 6 eV, HSE06 missed 14 measured band gaps by 0.4 eV on average, nearly always too narrow, and 28 edges of absorption by as much, either way."]}, "run_times": {"this_property": ["HSE06 single point with band energies (15 atoms, 30 k-points, bands at 5 k-points): 13 s on 16 vCPUs (AMD EPYC).", "r²SCAN single point with independent-particle optics (15 atoms, 75 k-points, 111 bands, k·p interpolation between the k-points): 37 s on 4 vCPUs (AMD EPYC).", "r²SCAN single point with independent-particle optics (15 atoms, 75 k-points, 1 k-point for the optics, 35 empty bands): 13 s on 4 vCPUs (AMD EPYC).", "Together these used 6.8 vCPU-minutes."]}}